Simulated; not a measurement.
{"title": "Ag dissolved in RhSi", "series": ["Ag in silicides, between the sites", "Ag in silicides, on a metal's site", "Ag in silicides, on a non-metal's site", "Guests in RhSi, between the sites", "Guests in RhSi, on the Rh site", "Guests in RhSi, on the Si site"], "method": "Plane-wave PAW DFT in our DFT code, in a neutral periodic cell of the ideal crystal, of fixed size, at 0 K, with no zero-point energy or spin–orbit coupling. The learned potential PET-OMat-S 1.0 proposed starting structures, and gives none of the values. r²SCAN relaxed them with quicker settings: a 2×2×2 k-mesh, a smearing of 0.2 eV, coarser grids, larger cores for a host's late metals, and plane waves that fade out around 390 eV. r²SCAN's energies are single points at those structures, on a 6×6×5 mesh (interpolated from a coarser one) with that cutoff at 450 eV and a search for lower electronic and magnetic states, and are extrapolated from a smearing of 0.1 eV to none. PBEsol, RPBE and optB86b-vdW gave single points on the coarse mesh, with spin only where r²SCAN has moments and with those structures stretched to each one's own lattice, and take r²SCAN's correction for the mesh.", "definitions": "A solution energy is that of putting one guest atom in the crystal, and is positive where that costs energy. The guest comes from face-centred cubic Ag. A removed host atom goes to a reservoir at either of two limits. Each is where the host meets that pure element (face-centred cubic Rh; diamond-cubic Si) or, if that comes first, where the other element's vacancies cost nothing. Each method has its own limits, which are named as in r²SCAN. These are outer bounds, which ignore antisites, the host's other compounds and any that the guest would form. A relaxation volume is by how much the defect would swell the crystal at a fixed shape (which the bulk modulus also assumes), from the cell's pressure. The strain energy is roughly what that swelling would take off the solution energy, and hasn't been taken off. A route's highest saddle includes the making of any vacancy, and so is its activation energy in equilibrium, along its easiest direction. Routes and sites that aren't listed aren't compared, and may be lower.", "known_errors": "These solution energies haven't been checked against measurements. Interstitials' barriers in compounds haven't been checked against measurements. In compounds, activation energies were on average 51% off the measured ones, and 9 of 10 were too high. That misses our mark for the values. In tests, a final mesh 1.6 times as dense moved 9 solution energies by 0.03 eV on average (0.9% of their size, and 0.06 eV at most). Cells of twice the size moved 15 solution energies by 0.05 eV on average (1.4% of their size, and 0.19 eV at most). VASP in our DFT code's place moved 9 solution energies by 0.01 eV on average (0.3% of their size, and 0.03 eV at most).", "doubts": ["Some of these results are doubtful; see the notes after them."], "host": {"name": "RhSi", "structure": "MnP type", "space_group": "Pnma (62)", "r²SCAN lattice constants, Å": [5.545, 3.092, 6.376], "r²SCAN bulk modulus, GPa": 218, "supercell": "96 sites, at least 11.26 Å from their images", "formation energy, eV per atom": {"r²SCAN": -0.85, "PBEsol": -0.88, "RPBE": -0.79, "optB86b-vdW": -0.78}, "r²SCAN mean Bader charges, e": {"Rh": -0.81, "Si": 0.81}, "r²SCAN chemical potentials, in eV from the pure elements'": {"Rh-rich": {"Rh": 0.0, "Si": -1.69}, "Si-rich": {"Rh": -1.69, "Si": 0.0}}}, "sites": {"on the Rh site": {"solution energy, eV": {"against pure Rh": {"r²SCAN": 2.36, "PBEsol": 2.21, "RPBE": 2.23, "optB86b-vdW": 2.13}, "Rh-rich": {"r²SCAN": 2.36, "PBEsol": 2.21, "RPBE": 2.23, "optB86b-vdW": 2.13}, "Si-rich": {"r²SCAN": 0.66, "PBEsol": 0.44, "RPBE": 0.65, "optB86b-vdW": 0.56}}, "agreement": "r²SCAN, PBEsol, RPBE and optB86b-vdW put its value against pure Rh from 2.13 to 2.36 eV, a spread of 10% of r²SCAN's value.", "in r²SCAN": {"guest's nearest atoms' distances, Å": {"Si": [2.49, 2.55, 2.55, 2.58, 2.58, 2.65], "Rh": [2.8, 2.81, 2.94, 2.94, 3.14, 3.14]}, "guest's Bader charge, e": -0.23, "guest's Bader volume, Å³": 15.6, "guest's moment, μB": 0.0, "relaxation volume, Å³": 4.8, "those distances in the perfect crystal, Å": {"Si": [2.41, 2.41, 2.42, 2.47, 2.51, 2.51], "Rh": [2.84, 2.84, 3.01, 3.01, 3.09, 3.09]}, "guest's distance from the site, Å": 0.07, "largest move of a host atom, Å": 0.13, "strain energy of the fixed cell, eV": 0.01, "atoms around the guest (x y z from it, Å)": "Si -1.84 0.00 -1.68; Si -1.07 -1.63 1.64; Si -1.07 1.63 1.64; Si 1.80 -1.63 -0.88; Si 1.80 1.63 -0.88; Si 1.06 0.00 2.43; Rh 2.72 0.00 0.66; Rh -2.72 0.00 0.69; Rh -0.02 1.56 -2.49; Rh -0.02 -1.56 -2.49; Rh 0.00 -3.14 0.08; Rh 0.00 3.14 0.08"}}, "on the Si site": {"solution energy, eV": {"against pure Si": {"r²SCAN": 3.48, "PBEsol": 3.48, "RPBE": 3.28, "optB86b-vdW": 3.27}, "Rh-rich": {"r²SCAN": 1.78, "PBEsol": 1.71, "RPBE": 1.7, "optB86b-vdW": 1.7}, "Si-rich": {"r²SCAN": 3.48, "PBEsol": 3.48, "RPBE": 3.28, "optB86b-vdW": 3.27}}, "agreement": "r²SCAN, PBEsol, RPBE and optB86b-vdW put its value against pure Si from 3.27 to 3.48 eV, a spread of 6% of r²SCAN's value.", "in r²SCAN": {"guest's nearest atoms' distances, Å": {"Rh": [2.59, 2.63, 2.63, 2.66, 2.67, 2.67], "Si": [2.62, 2.63, 3.05, 3.05]}, "guest's Bader charge, e": -0.06, "guest's Bader volume, Å³": 15.3, "guest's moment, μB": 0.0, "relaxation volume, Å³": 6.9, "those distances in the perfect crystal, Å": {"Rh": [2.41, 2.41, 2.42, 2.47, 2.51, 2.51], "Si": [2.66, 2.66, 3.09, 3.09]}, "guest's distance from the site, Å": 0.02, "largest move of a host atom, Å": 0.21, "strain energy of the fixed cell, eV": 0.02, "atoms around the guest (x y z from it, Å)": "Rh 1.87 0.00 -1.79; Si -2.05 1.48 -0.68; Si -2.05 -1.49 -0.68; Rh -1.12 1.70 1.67; Rh -1.12 -1.70 1.67; Rh -1.07 0.00 -2.43; Rh 1.77 -1.73 1.00; Rh 1.77 1.73 1.00; Si -0.01 3.05 0.01; Si -0.01 -3.05 0.01"}}, "added, as an interstitial": {"solution energy, eV": {"r²SCAN": 4.08, "PBEsol": 4.09, "RPBE": 3.8, "optB86b-vdW": 3.82}, "agreement": "r²SCAN, PBEsol, RPBE and optB86b-vdW put it from 3.80 to 4.09 eV, a spread of 7% of r²SCAN's value.", "in r²SCAN": {"form": "The guest is on a site of Rh, 0.1 Å from its centre. An atom of Rh (2.7 Å from the guest) lies off the sites, 2.19 Å from an atom of Si.", "guest's nearest atoms' distances, Å": {"Si": [2.48, 2.54, 2.54, 2.81, 2.81, 2.84], "Rh": [2.72, 2.85, 2.9, 2.9, 2.91]}, "guest's Bader charge, e": -0.05, "guest's Bader volume, Å³": 15.5, "guest's moment, μB": 0.0, "relaxation volume, Å³": 24.2, "atoms around the guest (x y z from it, Å)": "Si 1.86 0.00 1.64; Si -1.79 -1.61 0.83; Si -1.79 1.61 0.83; Rh 1.03 0.00 -2.52; Si 1.06 -2.01 -1.65; Si 1.06 2.01 -1.65; Si -1.21 0.00 -2.56; Rh -2.76 0.00 -0.71; Rh 0.02 1.55 2.45; Rh 0.02 -1.55 2.45; Rh 2.84 0.00 -0.63; Rh -0.03 -3.25 -0.07; Rh -0.03 3.25 -0.07", "strain energy of the fixed cell, eV": 0.3}}}, "compared": {"Rh-rich": {"lowest of these sites": {"r²SCAN": "Si site", "PBEsol": "Si site", "RPBE": "Si site", "optB86b-vdW": "Si site"}, "each route's highest saddle over the guest on its lowest site, eV": {"as an interstitial": {"r²SCAN": 3.19, "PBEsol": 3.11, "RPBE": 3.0, "optB86b-vdW": 2.94}, "by Rh vacancies": {"r²SCAN": 6.36, "PBEsol": 6.11, "RPBE": 5.74, "optB86b-vdW": 5.81}, "by Si vacancies": {"r²SCAN": 1.74, "PBEsol": 1.95, "RPBE": 1.58, "optB86b-vdW": 1.89}}, "lowest of these routes": {"r²SCAN": "by Si vacancies", "PBEsol": "by Si vacancies", "RPBE": "by Si vacancies", "optB86b-vdW": "by Si vacancies"}}, "Si-rich": {"lowest of these sites": {"r²SCAN": "Rh site", "PBEsol": "Rh site", "RPBE": "Rh site", "optB86b-vdW": "Rh site"}, "each route's highest saddle over the guest on its lowest site, eV": {"as an interstitial": {"r²SCAN": 4.31, "PBEsol": 4.39, "RPBE": 4.05, "optB86b-vdW": 4.08}, "by Rh vacancies": {"r²SCAN": 4.09, "PBEsol": 3.85, "RPBE": 3.63, "optB86b-vdW": 3.82}, "by Si vacancies": {"r²SCAN": 6.25, "PBEsol": 6.77, "RPBE": 5.79, "optB86b-vdW": 6.17}}, "lowest of these routes": {"r²SCAN": "by Rh vacancies", "PBEsol": "by Rh vacancies", "RPBE": "by Rh vacancies", "optB86b-vdW": "by Rh vacancies"}}}, "notes_on_the_results": {"doubts": ["The route by Rh vacancies has doubts, which its own record lists."]}, "run_times": ["r²SCAN relaxation of the perfect supercell, in our DFT code (96 atoms): 36 s on 16 vCPUs (AMD EPYC).", "r²SCAN single points at the full cutoff, on the fine mesh with a search for lower electronic states, and on the coarse mesh, in our DFT code, 9 runs (96 to 97 atoms): 27 to 87 s each on one H100.", "single points in PBEsol, RPBE, optB86b-vdW, in our DFT code, 4 runs (96 to 97 atoms): 8 to 30 s each on one H100.", "relaxations of a reference crystal or molecule in each functional, in our DFT code, 8 runs (1 to 8 atoms): 6 to 69 s each on 8 vCPUs (AMD EPYC, Intel Xeon).", "a search for single sites' forms with the learned potential PET-OMat-S 1.0, which only proposes structures, 2 runs (96 atoms): 82 to 96 s each on 4 vCPUs (AMD EPYC).", "r²SCAN relaxations of one site, in our DFT code, 2 runs (96 atoms): 68 to 69 s each on 8 vCPUs (Intel Xeon).", "a search for forms and paths with the learned potential PET-OMat-S 1.0, which only proposes structures (97 atoms): 924 s on 8 vCPUs (AMD EPYC).", "a stretch of the search for the lowest path, which is many r²SCAN relaxations and elastic bands, in our DFT code (97 atoms): 306 s on one H100."]}